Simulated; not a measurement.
{"formula": "Pd4Pt4Zn", "space_group": "I4/mmm", "property": "electric field gradients and quadrupole couplings", "method": {"name": "r²SCAN", "program": "our DFT code", "known_error": "These runs use's own PAW data, which differ from the ground state's."}, "notes": ["The gradients are for atoms at rest. Vzz is the tensor's principal value of largest size. A coupling is the size of eQVzz/h, for the isotope's tabulated quadrupole moment Q (Stone, IAEA, INDC(NDS)-0833, 2021).", "Spin–orbit coupling is left out, which can move the gradients at and beside Pt. In our tests it moved some heavy elements' by next to nothing, and Bi's in Bi₂Se₃ by over half.", "We haven't compared a gradient at Pt with measurement, so the known error doesn't cover it."], "caution": "Some of these results are doubtful; see the notes after them.", "values": {"sites": {"Pd": {"Vzz_1e21_V_per_m2": 2.33, "asymmetry": 0.99, "isotope": "105Pd", "quadrupole_coupling_size_MHz": 37.1, "highest_NQR_line_MHz": 9.84}, "Pt": {"Vzz_1e21_V_per_m2": 2.28, "asymmetry": 0.08, "Vzz_axis": "at right angles to c"}, "Zn": {"Vzz_1e21_V_per_m2": -0.85, "asymmetry": 0.0, "isotope": "67Zn", "quadrupole_coupling_size_MHz": 2.5, "highest_NQR_line_MHz": 0.749}}}, "structure": {"cell": {"a": 8.24, "c": 3.95}, "sites": [["Pd", "8i", 0.3292, 0, 0], ["Pt", "8h", 0.3359, 0.3359, 0], ["Zn", "2a", 0, 0, 0]], "relaxed_in": "r²SCAN", "starting_structure": "a calculated one from the Alexandria database"}, "ground_state": {"method": "r²SCAN", "program": "our DFT code", "energy_above_hull_meV_per_atom": 23, "magnetic_order": "none"}, "notes_on_the_results": {"notes": ["At Pt, a coarser mesh of k-points changes the gradient by 10%.", "Among the atoms of Pt, Vzz lies along 2 different directions.", "By Löwdin's projections in our DFT code, Pt's d orbitals hold 9.04 electrons, and dxy + dx²−y² − (dxz + dyz)/2 − dz² is +0.10, with z along the axis of Vzz. These counts move charge from anions to cations, so they compare only between sites with like neighbours, and to about 0.03 electron. A positive imbalance makes Vzz more positive, but uneven p orbitals, which aren't counted, often outweigh it.", "The gradient at Pd and Pt is what is left of large parts that cancel. In our repeats of gradients over 0.3 × 10²¹ V/m² that passed our other checks, our DFT code's and VASP's sizes differed by over a quarter at 3 of 36 sites of Pd.", "At Pd and Zn, a coarser mesh of k-points may change the gradient by up to a quarter, or by 0.04 × 10²¹ V/m² where it is small.", "Where the asymmetry is near 1, Vzz's sign and axis say little."]}, "run_times": {"this_property": ["Our DFT code, r²SCAN single point with electric field gradients (9 atoms, 3,000 k-points): 3.0 min on 4 vCPUs (Intel Xeon).", "Our DFT code, r²SCAN single point with electric field gradients on a coarser k-mesh as a check (9 atoms, 1,536 k-points): 74 s on 4 vCPUs (Intel Xeon).", "Our DFT code, r²SCAN single point (9 atoms, 648 k-points): 34 s on 4 vCPUs (Intel Xeon).", "Together these used 19 vCPU-minutes."]}}